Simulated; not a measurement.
{"fragment": "SiHCl3", "formula": "SiHCl3", "covered_by": "Br*, 8 in the cell, or 6.4 a nm²", "face": "tetragonal WSi₂(112)", "about": "Part of a network of reactions for the thermal atomic layer deposition of WSi2 on itself. The slab was cut from the crystal at rev-vdW-DF2's lattice (a = 3.226, c = 7.858 Å), and is 8.4 Å thick, with its lowest 57% of atoms held and Si outermost. In rev-vdW-DF2 it had the lowest surface energy of 19 endings of 9 low-index faces that aren't polar, each in its smallest cell, at chemical potentials midway between those of the film's equilibria with its two neighbouring solids. In rev-vdW-DF2's tests of this slab with Cl, CO and an adatom, a finer k-mesh than the energies' moved an energy of adsorption by up to 0.005 eV (0.3%), a wider cell (where the site was the same) by 0.04 eV (2.4%), and more held layers by 0.09 eV (5.5%), where the percentages are of those energies' mean size. Its outer atoms shift off their symmetric places, in patterns that lie within 0.02 eV a cell of one another. The film is taken to be this form of the crystal, though it may grow in another, or be amorphous.", "method": "Plane-wave PAW DFT in our DFT code. rev-vdW-DF2 made the structures and vibrations, from starts that learned potentials proposed, and r²SCAN+rVV10, optB88-vdW and RPBE are single points on those structures. optB88-vdW is close kin to rev-vdW-DF2, so their agreement shows little. RPBE has no dispersion, so it binds large fragments too weakly, to the slab and to each other. A star marks what is adsorbed. Energies are electronic, with no zero-point energy unless they say so. PET-MAD ran with D3 dispersion. The slab is W24Si60, with its lowest 48 atoms held, in a cell of 1.24 nm² by 27.5 Å, with a dipole correction. Its k-mesh is 2×2 shifted for structures and 3×3 for energies, which are extrapolated from a Gaussian smearing of 0.2 eV. Each energy had a search for lower electronic states. rev-vdW-DF2's also tested for a magnet, and the other methods have spin only where it found one. In a bond or a structure the slab's atoms are marked (s) and the layer's (l), and z is from the slab's highest atom under the layer alone. Atoms count as bonded within 1.22 times the sum of their covalent radii plus 0.1 Å, and hollows of different stacking aren't told apart. Wavenumbers are with the slab held still, so by the reduced mass the stretch of a bond to one of its atoms is too low, by up to about half where that atom is much the lighter. The layer is held still too, so the stretch of a heavy atom's bond to one of its light atoms can be several times too low. The layer's copies are spectators, and whatever the equation names is added to them. Every structure has that same count, which stay whole on the slab but are arranged anew, and its energy is taken against the layer alone, as its own search arranged it, which needn't be the lowest way. What is added can squeeze the spectators into the rest of a small cell, which can cost more than on a wide face at this coverage. Only a metal atom that is added, bare or in a complex, may bond to spectators, and not if one of its ligands is their like. Any other bond to one counts as another species, and so as another step. Whether such a layer would form, or last at a process's temperature, isn't tested here.", "the_layer_alone_in_rev-vdW-DF2": {"copies_by_their_bonds": {"Br to 1 Si": 6, "Br to 1 Si and 1 W": 2}, "it_rebuilds_the_face": "It moves atoms of the slab by up to about 0.9 Å."}, "known_errors": ["Against 9 binding energies of H, O and small molecules on Ru, Rh and Ir, derived from measurements, the mean absolute error was 0.33 eV (29% of the mean size) in rev-vdW-DF2, 0.49 (43%) in r²SCAN+rVV10, 0.33 (29%) in optB88-vdW and 0.29 (25%) in RPBE. In rev-vdW-DF2, all of them were too strong. RPBE's error is mostly that of NH₃ and two alkanes, which it binds too weakly or not at all. In rev-vdW-DF2, 7 differences between them of over 0.2 eV (0.61 on average) were 25% off, and 100% had the right sign. So rev-vdW-DF2 missed our pass mark (0.2 eV and 25%, with differences under 50% off and 85% right in sign). Trends between faces are barely tested. No measured case had a halogen, a precursor or a large ligand, or was on Mo or a compound.", "That check is of clean faces. Among spectators only two values were checked, water's binding among O on Ru and CO's barrier to burning among O on Rh (with 0.44 of a layer, against the measured 0.5), and the mean absolute error was 0.18 eV (20% of the mean size) in rev-vdW-DF2, 0.33 (37%) in r²SCAN+rVV10, 0.18 (21%) in optB88-vdW and 0.27 (30%) in RPBE. These are too few for a pass.", "A lower arrangement may exist. A fragment that is no step's reactant has seldom had such a start.", "Of 161 random states and tops on covered faces, a search twice as long from another seed found one lower by over 0.1 eV for 29 (18%), by 1.12 eV at most, and only a higher one for 25. It found one for 1 of the 2 that had none.", "In 14 random cases with no spin in the narrower cells, VASP's r²SCAN+rVV10 gave the saddles' heights over their two ends within 0.008 eV of this program's on average (1.0% of their mean size), and 0.04 eV at worst."], "search": "The learned potential PET-MAD relaxed 112 starts, and then 64 changes to the lowest. The starts brought the free molecule down onto the layer or into a hole in it, or took its poses from the clean face, so a lower form may lie behind a barrier. Some were set aside, as one of the slab's atoms left its site (4 starts). Another learned potential relaxed the lowest again. DFT relaxed 4 of the proposed structures.", "reaction": "SiHCl3(g) → SiHCl3*", "its_energy_eV": {"covered": {"rev-vdW-DF2": -0.36, "r²SCAN+rVV10": -0.4, "optB88-vdW": -0.5, "RPBE": 0.22, "range": "0.72 eV, 195% of their mean size (0.14 eV without RPBE)", "signs": "differ, but only by RPBE's"}, "clean": {"rev-vdW-DF2": -0.4, "r²SCAN+rVV10": -0.41, "optB88-vdW": -0.5, "RPBE": 0.22}}, "rise_from_the_clean_face_eV": {"rev-vdW-DF2": 0.04, "r²SCAN+rVV10": 0.02, "optB88-vdW": 0.0, "RPBE": -0.01, "range": "0.05 eV, of values near zero (0.04 eV without RPBE)", "signs": "too near zero to tell"}, "in_rev-vdW-DF2": {"bonded": "it lies clear of the slab", "bonded_on_the_clean_face": "no bond to the slab", "bonds_to_the_slab_Å": "none, and the nearest contact is 3.85 Å", "own_bonds_Å": {"Cl1–Si2": 2.04, "Si2–H3": 1.48, "Si2–Cl4": 2.05, "Si2–Cl5": 2.05}, "bader_charge_e": -0.01, "bader_charges_e": {"Cl1": -0.73, "Si2": 2.8, "H3": -0.62, "Cl4": -0.73, "Cl5": -0.73}, "work_function_eV": {"the_layer_alone": 5.37, "with_it": 5.55}, "wavenumbers_cm-1": "16 18 27 35 48 54 165 168 237 465 561 567 757 767 2235", "to_the_nearest_spectators_Å": ["Cl5–Br(l) 3.73", "Si2–Br(l) 3.83", "Cl4–Br(l) 3.91"], "structure_Å": "Cl1 0.00 0.00 5.31; Si2 1.32 -1.27 4.41; H3 1.50 -0.90 2.99; Cl4 0.62 -3.20 4.53; Cl5 3.12 -1.16 5.38; Br(l) 5.02 -0.97 2.18; Br(l) -1.81 -1.17 2.21; Br(l) -0.61 -4.62 1.10"}, "notes_on_the_results": {"doubts": ["SiHCl3*, with the layer, moves an atom of the slab by about 0.97 Å, so it doesn't simply lie on the face as that was cut."]}, "run_times": ["a search for a fragment's layers with the learned potential PET-MAD (100 atoms): 1,198 s on 16 vCPUs (AMD EPYC).", "anneals by molecular dynamics, and relaxations with a learned potential, and not DFT (92 atoms): 98 s on one shared H100.", "relaxations with a learned potential, and not DFT, 2 runs (92 to 97 atoms): 2 to 3 s each on one shared H100.", "rev-vdW-DF2 relaxation of a slab in our DFT code, 9 runs (92 to 97 atoms): 66 to 608 s each on 16 vCPUs (AMD EPYC, Intel Xeon).", "rev-vdW-DF2 single point on a slab in our DFT code, with a search for lower electronic states, 4 runs (92 to 97 atoms): 29 to 337 s each on 16 vCPUs (AMD EPYC, Intel Xeon).", "a search for a fragment's poses with the learned potential PET-MAD (89 atoms): 519 s on 16 vCPUs (AMD EPYC).", "a search for a fragment's poses among spectators with the learned potential PET-MAD (97 atoms): 536 s on 16 vCPUs (AMD EPYC).", "r²SCAN+rVV10 single point on a slab in our DFT code, with a search for lower electronic states, 2 runs (92 to 97 atoms): 214 to 368 s each on 16 vCPUs (Intel Xeon).", "optB88-vdW single point on a slab in our DFT code, with a search for lower electronic states, 2 runs (92 to 97 atoms): 55 to 75 s each on 16 vCPUs (Intel Xeon).", "RPBE single point on a slab in our DFT code, with a search for lower electronic states, 2 runs (92 to 97 atoms): 38 to 48 s each on 16 vCPUs (AMD EPYC, Intel Xeon).", "rev-vdW-DF2 force constants of an adsorbate by finite differences in our DFT code (97 atoms): 824 s on 16 vCPUs (Intel Xeon)."]}